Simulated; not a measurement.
{"formula": "Sr2YF8", "space_group": "P-1", "property": "band gap", "method": {"name": "HSE06, without phonons or spin–orbit coupling", "program": "dft", "known_error": "We have no test on such magnets, and in our tests on 44 magnetic insulators of 3d metals HSE06 missed the measured gap by 0.7 eV on average."}, "notes": ["Whether the gap is direct is judged in the zone of the magnetic cell, which is twice as large as the crystal's primitive cell and folds its bands.", "The remaining notes are on the crystal's structure and ground state.", "r²SCAN can choose the wrong magnetic order, or give one to a crystal that really has none."], "caution": "The crystal's structure or ground state is in some doubt; see the notes after the results.", "structure": {"cell": {"a": 6.807, "b": 6.942, "c": 7.457, "alpha": 64.7, "beta": 82.29, "gamma": 71.5}, "sites": [["Sr", "2i", 0.0058, 0.6349, 0.6804], ["Sr", "2i", 0.4777, 0.7851, 0.3529], ["Y", "1a", 0, 0, 0], ["Y", "1e", 0.5, 0.5, 0], ["F", "2i", 0.0724, 0.9862, 0.2873], ["F", "2i", 0.1445, 0.6145, 0.0004], ["F", "2i", 0.1812, 0.2294, 0.814], ["F", "2i", 0.2234, 0.5234, 0.4263], ["F", "2i", 0.2986, 0.0649, 0.5147], ["F", "2i", 0.3633, 0.8211, 0.0409], ["F", "2i", 0.3734, 0.2035, 0.2293], ["F", "2i", 0.3848, 0.5773, 0.7049]], "relaxed_in": "r²SCAN", "starting_structure": "a calculated one from the Alexandria database"}, "values": {"band_gap_eV": 2.43, "gap_type": "direct", "least_direct_gap_eV": 2.43, "sizes_of_the_largest_moments_within_atomic_spheres_μB": {"F": 0.57}}, "ground_state": {"method": "r²SCAN", "program": "dft", "energy_above_hull_meV_per_atom": 79, "band_gap_eV": 0.75, "magnetic_order": "antiferromagnetic", "kind_of_order_is_decided_in_this_method": false}, "notes_on_the_results": {"notes": ["The remaining notes are on the crystal's structure and ground state.", "The crystal's relaxation began in space group C2/m with 11 atoms in the primitive cell, and didn't keep that symmetry.", "Against the structure on which the magnetic orders were first compared, the lowest one's relaxation strains the crystal by up to 4.1% and shifts atoms by up to 0.37 Å."]}, "run_times": {"this_property": ["HSE06 single point with band energies (44 atoms, 12 k-points, bands at 7 k-points, spin-polarised): 80 s on 32 vCPUs (AMD EPYC)."]}}